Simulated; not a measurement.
{"formula": "ScZr9In2", "space_group": "P4/mmm", "property": "Bader charges", "method": {"name": "r²SCAN, with Bader's analysis of the density", "program": "our DFT code", "known_error": "In our tests on over 100 crystals, our DFT code's and VASP's mean charges of an element differed by 0.01 e in the median, and by about 0.3 e at most, in perchlorates, where our DFT code's match a calculation with all the electrons."}, "notes": ["Sites are numbered by element in the order of the structure's list, and are given only where an element's atoms differ by 0.05 e or more.", "A Bader charge is not an oxidation state: in a salt it's usually smaller, and in an alloy it also counts how the atoms share the space.", "Our own script averages the atoms' charges, and gives any maximum of the density on a bond between two like atoms of a non-metal or metalloid to those atoms.", "Electrons between the atoms, as in an electride, count as an atom's unless the density has a maximum there."], "structure": {"cell": {"a": 4.49, "c": 13.524}, "sites": [["Sc", "1a", 0, 0, 0], ["Zr", "1c", 0.5, 0.5, 0], ["Zr", "2e", 0, 0.5, 0.5], ["Zr", "2h", 0.5, 0.5, 0.3378], ["Zr", "4i", 0, 0.5, 0.1693], ["In", "2g", 0, 0, 0.3348]], "relaxed_in": "r²SCAN", "starting_structure": "a calculated one from the Alexandria database"}, "values": {"mean_charges_e": {"Sc": 1.18, "Zr": 0.2, "In": -1.49}, "charges_of_unlike_sites_e": {"Zr1": -0.17, "Zr2": 0.5, "Zr3": 0.43, "Zr4": 0.02}, "mean_basin_volumes_Å3": {"Sc": 13.4, "Zr": 22.4, "In": 28.9}}, "ground_state": {"method": "r²SCAN", "program": "our DFT code", "energy_above_hull_meV_per_atom": 37, "magnetic_order": "none"}, "run_times": {"this_property": ["Our DFT code, r²SCAN single point with Bader charges (12 atoms, 324 k-points): 36 s on 4 vCPUs (AMD EPYC)."]}}